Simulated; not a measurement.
{"series": "Permittivity and gap: a (hkl) superlattice of rutile TiO₂ and GeO₂, with 5 and 1 planes of cations in turn, stress-free", "what_changes": "the layers' plane", "about": "These values are gathered from the members' own records, and the series may have further members that aren't given here. A pair of members is compared in the methods that have both. The methods disagree on it if two put it in opposite orders, each by more than any stated margin, and it's otherwise too close to tell if one is within that margin. Signs are counted likewise. A percentage is null where the mean size is within the margin. Agreement between methods doesn't show that they're right.", "quantities": [{"quantity": "1000 over the static permittivity normal to the layers", "methods_and_checks": ["DFT in VASP at 0 K, in small ordered cells, from structures that the learned potential PET-MAD proposed. Each functional has its own relaxations. A ferroelectric cell's permittivity is that of one frozen domain. So a dopant or strain that makes it more polar can lower it here, and yet raise it at room temperature, by bringing the Curie point nearer. No such permittivity has a check against measurements. Of the checks against measurements that bear on such cells, r²SCAN+rVV10 passed 1 and missed 2, as the members' records say. None was of a superlattice. Undoped rutile TiO₂ is much too soft here. Its permittivity in r²SCAN+rVV10 is about 270 along a and 440 along c, against a measured 90 and 167 at room temperature, and 115 and 251 at 4 K (Samara and Peercy). So it probably turns polar too readily with strain or dopants. In PBEsol even the stress-free crystal distorts, by its vibration at (½, ½, ¼), which the real one doesn't."], "members": [{"member": "(001)", "r²SCAN+rVV10": 7.0, "PBEsol": 4.9, "LDA": 7.1}, {"member": "(100)", "r²SCAN+rVV10": 14.8, "PBEsol": 12.8, "LDA": 16.0}], "agreement": {"margin": 0.4, "all methods": {"on_each_member's_sign": {"agree": 2, "disagree": 0}, "on_each_pair's_order": {"agree": 1, "disagree": 0}}, "PBEsol against r²SCAN+rVV10": {"on_each_member's_sign": {"agree": 2, "disagree": 0}, "on_each_pair's_order": {"agree": 1, "disagree": 0}, "mean_difference": -2.05, "mean_absolute_difference_as_percent_of_the_mean_size": 18.8, "mean_absolute_difference_in_changes_between_members_as_percent_of_their_mean_size": 1.3}, "LDA against r²SCAN+rVV10": {"on_each_member's_sign": {"agree": 2, "disagree": 0}, "on_each_pair's_order": {"agree": 1, "disagree": 0}, "mean_difference": 0.65, "mean_absolute_difference_as_percent_of_the_mean_size": 6.0, "mean_absolute_difference_in_changes_between_members_as_percent_of_their_mean_size": 14.1}}}, {"quantity": "1000 over the mean static permittivity", "methods_and_checks": ["DFT in VASP at 0 K, in small ordered cells, from structures that the learned potential PET-MAD proposed. Each functional has its own relaxations. A ferroelectric cell's permittivity is that of one frozen domain. So a dopant or strain that makes it more polar can lower it here, and yet raise it at room temperature, by bringing the Curie point nearer. No such permittivity has a check against measurements. Of the checks against measurements that bear on such cells, r²SCAN+rVV10 passed 1 and missed 2, as the members' records say. None was of a superlattice. Undoped rutile TiO₂ is much too soft here. Its permittivity in r²SCAN+rVV10 is about 270 along a and 440 along c, against a measured 90 and 167 at room temperature, and 115 and 251 at 4 K (Samara and Peercy). So it probably turns polar too readily with strain or dopants. In PBEsol even the stress-free crystal distorts, by its vibration at (½, ½, ¼), which the real one doesn't."], "members": [{"member": "(001)", "r²SCAN+rVV10": 7.1, "PBEsol": 6.1, "LDA": 7.6}, {"member": "(100)", "r²SCAN+rVV10": 7.4, "PBEsol": 3.9, "LDA": 8.3}], "agreement": {"margin": 0.3, "all methods": {"on_each_member's_sign": {"agree": 2, "disagree": 0}, "on_each_pair's_order": {"agree": 0, "disagree": 1}}, "PBEsol against r²SCAN+rVV10": {"on_each_member's_sign": {"agree": 2, "disagree": 0}, "on_each_pair's_order": {"agree": 0, "disagree": 0, "too_close_to_tell": 1}, "mean_difference": -2.25, "mean_absolute_difference_as_percent_of_the_mean_size": 31.0, "mean_absolute_difference_in_changes_between_members_as_percent_of_their_mean_size": 833.3}, "LDA against r²SCAN+rVV10": {"on_each_member's_sign": {"agree": 2, "disagree": 0}, "on_each_pair's_order": {"agree": 0, "disagree": 0, "too_close_to_tell": 1}, "mean_difference": 0.7, "mean_absolute_difference_as_percent_of_the_mean_size": 9.7, "mean_absolute_difference_in_changes_between_members_as_percent_of_their_mean_size": 133.3}}}, {"quantity": "the permittivity between fields of ±1 MV/cm normal to the layers", "methods_and_checks": ["DFT in VASP at 0 K, in small ordered cells, from structures that the learned potential PET-MAD proposed. Each functional has its own relaxations. Of the checks against measurements that bear on such cells, r²SCAN+rVV10 passed none and missed 1, as the members' records say. None was of a superlattice."], "members": [{"member": "(001)", "r²SCAN+rVV10": 131.0, "PBEsol": 160.0, "LDA": 129.0}, {"member": "(100)", "r²SCAN+rVV10": 67.5, "PBEsol": 77.8, "LDA": 61.9}], "agreement": {"margin": 3.9, "all methods": {"on_each_member's_sign": {"agree": 2, "disagree": 0}, "on_each_pair's_order": {"agree": 1, "disagree": 0}}, "PBEsol against r²SCAN+rVV10": {"on_each_member's_sign": {"agree": 2, "disagree": 0}, "on_each_pair's_order": {"agree": 1, "disagree": 0}, "mean_difference": 19.6, "mean_absolute_difference_as_percent_of_the_mean_size": 19.8, "mean_absolute_difference_in_changes_between_members_as_percent_of_their_mean_size": 29.4}, "LDA against r²SCAN+rVV10": {"on_each_member's_sign": {"agree": 2, "disagree": 0}, "on_each_pair's_order": {"agree": 1, "disagree": 0}, "mean_difference": -3.8, "mean_absolute_difference_as_percent_of_the_mean_size": 3.8, "mean_absolute_difference_in_changes_between_members_as_percent_of_their_mean_size": 5.7}}}, {"quantity": "the gap, in eV", "methods_and_checks": ["DFT in VASP at 0 K, in small ordered cells, from structures that the learned potential PET-MAD proposed. Each functional has its own relaxations, but for the hybrids and any G₀W₀, which are on the r²SCAN+rVV10 structures. Of the checks against measurements that bear on such cells, HSE06 passed 1 and missed none, as the members' records say. None was of a superlattice."], "members": [{"member": "(001)", "r²SCAN+rVV10": 2.15, "PBEsol": 1.78, "LDA": 1.72, "HSE06": 3.38, "dielectric-dependent hybrid": 3.08}, {"member": "(100)", "r²SCAN+rVV10": 2.09, "PBEsol": 1.7, "LDA": 1.68, "HSE06": 3.3, "dielectric-dependent hybrid": 2.99}], "agreement": {"margin": 0.02, "all methods": {"on_each_member's_sign": {"agree": 2, "disagree": 0}, "on_each_pair's_order": {"agree": 1, "disagree": 0}}, "PBEsol against r²SCAN+rVV10": {"on_each_member's_sign": {"agree": 2, "disagree": 0}, "on_each_pair's_order": {"agree": 1, "disagree": 0}, "mean_difference": -0.38, "mean_absolute_difference_as_percent_of_the_mean_size": 17.9, "mean_absolute_difference_in_changes_between_members_as_percent_of_their_mean_size": 33.3}, "LDA against r²SCAN+rVV10": {"on_each_member's_sign": {"agree": 2, "disagree": 0}, "on_each_pair's_order": {"agree": 1, "disagree": 0}, "mean_difference": -0.42, "mean_absolute_difference_as_percent_of_the_mean_size": 19.8, "mean_absolute_difference_in_changes_between_members_as_percent_of_their_mean_size": 33.3}, "HSE06 against r²SCAN+rVV10": {"on_each_member's_sign": {"agree": 2, "disagree": 0}, "on_each_pair's_order": {"agree": 1, "disagree": 0}, "mean_difference": 1.22, "mean_absolute_difference_as_percent_of_the_mean_size": 57.5, "mean_absolute_difference_in_changes_between_members_as_percent_of_their_mean_size": 33.3}, "dielectric-dependent hybrid against r²SCAN+rVV10": {"on_each_member's_sign": {"agree": 2, "disagree": 0}, "on_each_pair's_order": {"agree": 1, "disagree": 0}, "mean_difference": 0.915, "mean_absolute_difference_as_percent_of_the_mean_size": 43.2, "mean_absolute_difference_in_changes_between_members_as_percent_of_their_mean_size": 50.0}}}]}